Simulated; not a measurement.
{"material": "amorphous SiO₂/largely crystalline HfO₂ with an oxide layer of 75% Mo and 25% Gd", "family": "dipole layers between amorphous silica and largely crystalline hafnia", "design": {"dopant": "Mo", "codopant": "Gd", "share": 25}, "added_cations_1e14_per_cm2": {"Gd": 1.81, "Mo": 5.44}, "method": "Learned potentials made this structure. NEP89 quenched the two films, and PET-MAD relaxed them, and then, with every mass set to 25 u, melted the middle of the stack at 5000 K, held it at 3200 K for 4.5 ps, cooled it to 1400 K in 9 ps and then to 100 K, and relaxed it. r²SCAN in VASP at 420 eV (PAW, Γ point, dipole correction) then relaxed it for up to 12 steps, towards 0.12 eV/Å. Atoms tagged 0 stayed where the potentials put them, and those tagged 2 moved as one body. A threshold shift is the vacuum step of a blank, which is the same stack with a layer of HfO₂, less this stack's. The learned potential is poor for open 4f shells, so it melted Y in place of Gd, and only the DFT relaxation tells the two apart. There Gd is trivalent, with its 4f electrons held in the core, so their levels are left out of the gap. Our DFT code has no PAW file of Eu, Gd or Yb with 4f in the core, so VASP calculated these cells. The undoped ones are our DFT code's.", "check_against_measurements": "This method missed its check: for six elements, differences between mean shifts were 0.32 V off, where 0.25 was allowed and predicting no change gives 0.44. That supports a large change's direction, and not its size. The other quantities are unchecked. Measured with Gd alone, in other stacks: about −0.35 V from a cap of unknown dose, though +0.11 V without the gate's silicon overlayer (Caraveo-Frescas et al., Applied Physics Letters, 2012). No measured shift was compared for Mo.", "limits": "There is no silicon channel, gate metal or fixed charge, and the layer was put at the interface by hand. The potentials have no explicit long-range electrostatics. PET-MAD's energies favour large dipoles more than r²SCAN's do, so it probably exaggerates differences between layers. The slab's free faces can set its gap. The melt's height is fixed by an assumed volume for each oxide, which the added thickness mostly repeats.", "note": "This is one small glass. Its step scatters from glass to glass by 0.6 to 1.2 V, depending on the layer, so only the mean of many is a prediction. A state's shares are of its weight inside VASP's PAW spheres, and another division would give other shares.", "zero_of_the_shifts": "The blank only adds HfO₂ to HfO₂, which should shift nothing, yet its vacuum step lies 0.26 ± 0.05 V from that of the stack with no layer, for an unknown cause. So the zero of these shifts is unsure by about that much, and those from the blank were mostly more negative than the measured ones.", "threshold_shift_of_all_cells_V": {"mean": -0.372, "standard_error": 0.076, "cells": 127, "mean_from_the_stack_with_no_layer": -0.111}, "r2SCAN": {"vacuum_step_hafnia_less_silica_eV": -1.534, "slab_gap_eV": 2.723, "highest_filled_state_shares": {"O": 0.94, "Si": 0.0, "Hf": 0.04, "Mo": 0.01, "Gd": 0.0}, "lowest_empty_state_shares": {"O": 0.23, "Si": 0.0, "Hf": 0.05, "Mo": 0.72, "Gd": 0.0}, "threshold_shift_V": 0.507, "largest_force_left_eV_per_angstrom": 0.198, "dopants": {"Gd": {"effective_coordination_number": 6.14, "oxygen_bond_angstrom": 2.339, "share_of_its_oxygens_on_Si": 0.0, "share_of_its_oxygens_on_Hf": 0.75}, "Mo": {"effective_coordination_number": 4.01, "oxygen_bond_angstrom": 1.781, "share_of_its_oxygens_on_Si": 0.08, "share_of_its_oxygens_on_Hf": 0.62}}, "Si_O_Si_bridges": 46, "oxygens_on_one_Si": 4, "O_O_bonds": 0}, "structure_from_the_learned_potentials": {"cell_angstrom": [10.5, 10.5, 31.0], "elements": "O Si O Si O O O O O O Si O Si O O O O Si O Si O O O Si O O Si O O O O Si Si Si O O Si O Si O O O O O O O Si Si Si O Si O Si Si O Si O O O O Si O Si Si O O O O O O Si O O Hf O O O O O O O Hf O O Hf O O Hf Hf Hf Hf O O O O O Hf O O O O O Hf O Hf Hf Hf O Hf O Hf Hf O O O Hf O Hf Hf O O O O Hf O O O O O O Hf O O Hf O O Hf O O Hf Hf O O O O O O O O Mo Gd Mo O O O Mo O O Mo O O O O O Mo Gd O O O O O Mo O", "tags": "10001100010110110101101110011001111100011100111000100111100001000000010011211212221112221112221121211221212112211211211221221222211222112112221111111111111111111111111111111", "positions_angstrom": [[1.47, 3.523, 10.137], [8.499, 0.38, 6.682], [6.005, 5.307, 8.274], [9.253, 5.872, 7.217], [4.315, 3.373, 14.477], [6.873, 3.888, 10.296], [2.183, 1.842, 8.462], [8.112, 10.235, 8.125], [0.698, 2.908, 6.542], [6.298, 9.02, 9.711], [9.8, 2.844, 7.389], [9.116, 6.028, 10.863], [1.023, 2.059, 9.575], [5.594, 0.103, 7.655], [3.024, 3.763, 12.203], [9.016, 1.068, 11.272], [1.512, 9.627, 8.131], [7.188, 8.693, 11.045], [10.091, 1.973, 8.726], [9.487, 7.298, 9.949], [4.222, 4.007, 9.83], [7.318, 10.379, 5.67], [6.72, 1.073, 9.945], [4.116, 4.423, 13.208], [7.077, 10.006, 11.995], [7.854, 5.862, 6.384], [1.434, 7.113, 6.367], [10.429, 9.587, 12.392], [2.875, 8.302, 10.103], [1.994, 0.681, 6.102], [9.397, 4.352, 7.755], [0.154, 8.216, 13.207], [10.397, 0.645, 11.969], [2.837, 4.232, 10.659], [9.348, 7.228, 13.163], [5.484, 4.451, 12.411], [5.011, 2.874, 6.467], [5.503, 6.865, 6.166], [4.252, 7.87, 6.174], [8.701, 8.605, 10.448], [1.509, 7.465, 12.47], [1.002, 1.024, 10.831], [9.069, 6.907, 8.48], [4.816, 9.271, 5.458], [0.522, 7.611, 10.157], [2.513, 5.813, 10.676], [6.865, 3.845, 11.936], [2.5, 8.381, 8.523], [2.096, 2.129, 6.858], [8.59, 2.023, 6.659], [1.898, 7.259, 10.894], [5.71, 4.23, 5.886], [5.738, 3.947, 9.15], [8.329, 6.345, 12.236], [5.754, 0.133, 14.139], [7.419, 0.993, 11.421], [6.102, 1.298, 16.959], [1.685, 7.072, 7.987], [0.053, 6.23, 6.249], [9.991, 10.393, 6.376], [1.025, 9.971, 6.601], [6.998, 2.274, 12.318], [6.66, 10.376, 8.837], [6.28, 5.552, 6.673], [3.852, 8.416, 7.641], [5.303, 1.534, 5.585], [3.381, 3.003, 6.433], [5.571, 2.79, 8.011], [1.128, 8.597, 5.772], [8.312, 8.388, 17.643], [5.718, 0.02, 6.032], [2.946, 6.941, 5.682], [1.431, 2.229, 20.561], [6.186, 1.276, 21.386], [6.361, 9.247, 23.722], [3.666, 8.69, 13.81], [9.953, 5.591, 19.794], [6.358, 4.001, 23.723], [1.2, 5.569, 14.745], [8.111, 3.674, 25.534], [8.111, 8.926, 25.535], [4.609, 5.115, 24.017], [1.182, 7.797, 21.633], [3.157, 0.532, 19.418], [10.039, 1.347, 21.358], [9.86, 9.249, 23.718], [1.117, 1.232, 25.482], [8.109, 10.364, 24.008], [8.091, 4.438, 20.053], [2.803, 6.665, 21.366], [4.783, 4.135, 20.311], [9.863, 1.274, 23.527], [4.611, 1.232, 25.481], [2.857, 4.002, 23.724], [4.332, 2.415, 21.219], [0.821, 3.487, 18.148], [4.611, 10.362, 24.009], [8.054, 3.103, 18.345], [1.108, 3.672, 25.542], [9.928, 0.496, 19.563], [6.711, 3.107, 20.778], [6.36, 6.525, 23.532], [2.859, 7.778, 25.113], [4.49, 7.736, 21.245], [2.859, 2.526, 25.109], [0.958, 4.127, 20.075], [9.86, 2.528, 25.11], [4.303, 9.751, 16.426], [2.429, 7.086, 14.522], [1.106, 8.926, 25.536], [1.11, 5.113, 24.016], [9.953, 6.902, 21.432], [3.768, 5.88, 13.705], [2.862, 1.279, 23.521], [8.127, 0.436, 21.672], [0.686, 4.569, 16.297], [4.606, 3.672, 25.537], [6.241, 6.88, 21.488], [4.721, 0.286, 18.165], [9.863, 3.998, 23.722], [8.103, 1.236, 25.479], [7.891, 8.005, 21.132], [1.116, 6.485, 25.485], [1.109, 10.365, 24.008], [3.06, 7.196, 16.472], [2.864, 6.528, 23.529], [2.858, 9.253, 23.727], [9.86, 6.524, 23.532], [8.112, 6.484, 25.487], [9.603, 3.215, 20.785], [2.917, 0.942, 21.369], [6.358, 1.275, 23.523], [4.611, 8.922, 25.535], [6.361, 7.776, 25.114], [1.006, 5.276, 21.862], [8.168, 5.458, 21.855], [9.86, 7.781, 25.111], [2.888, 4.846, 20.075], [0.029, 6.385, 17.078], [6.358, 2.527, 25.107], [8.112, 5.114, 24.014], [4.61, 6.482, 25.491], [1.108, 0.137, 21.93], [4.625, 5.299, 21.969], [8.208, 1.261, 14.898], [3.118, 1.036, 14.516], [1.404, 2.802, 15.202], [6.678, 3.952, 15.961], [10.445, 0.946, 16.425], [9.775, 1.829, 15.05], [8.227, 9.64, 19.647], [2.936, 8.192, 17.957], [0.797, 8.367, 14.645], [5.163, 3.51, 18.354], [8.039, 5.75, 18.263], [3.086, 2.771, 15.696], [9.907, 8.035, 19.579], [7.015, 7.301, 11.888], [4.233, 10.15, 14.653], [7.934, 4.836, 12.685], [6.246, 0.334, 19.56], [0.046, 1.492, 13.361], [4.646, 0.003, 21.923], [6.252, 5.56, 19.982], [6.577, 2.996, 17.343], [1.166, 1.154, 18.323], [1.751, 9.459, 17.731], [2.358, 7.189, 19.263], [2.852, 4.296, 16.559], [3.304, 1.668, 17.121], [9.562, 3.565, 15.584], [9.264, 7.005, 18.18], [4.5, 8.771, 18.629]]}, "structure_after_r2SCAN": {"cell_angstrom": [10.5, 10.5, 31.0], "elements": "O Si O Si O O O O O O Si O Si O O O O Si O Si O O O Si O O Si O O O O Si Si Si O O Si O Si O O O O O O O Si Si Si O Si O Si Si O Si O O O O Si O Si Si O O O O O O Si O O Hf O O O O O O O Hf O O Hf O O Hf Hf Hf Hf O O O O O Hf O O O O O Hf O Hf Hf Hf O Hf O Hf Hf O O O Hf O Hf Hf O O O O Hf O O O O O O Hf O O Hf O O Hf O O Hf Hf O O O O O O O O Mo Gd Mo O O O Mo O O Mo O O O O O Mo Gd O O O O O Mo O", "tags": "10001100010110110101101110011001111100011100111000100111100001000000010011211212221112221112221121211221212112211211211221221222211222112112221111111111111111111111111111111", "positions_angstrom": [[1.479, 3.555, 10.113], [8.499, 0.38, 6.682], [6.005, 5.307, 8.274], [9.253, 5.872, 7.217], [4.129, 3.38, 14.612], [6.8, 3.916, 10.365], [2.183, 1.842, 8.462], [8.112, 10.235, 8.125], [0.698, 2.908, 6.542], [6.293, 9.021, 9.71], [9.8, 2.844, 7.389], [9.019, 5.999, 10.853], [1.019, 2.079, 9.584], [5.594, 0.103, 7.655], [3.003, 3.725, 12.216], [8.968, 1.102, 11.341], [1.512, 9.627, 8.131], [7.166, 8.696, 11.057], [10.091, 1.973, 8.726], [9.457, 7.266, 9.966], [4.22, 4.01, 9.835], [7.318, 10.379, 5.67], [6.71, 1.074, 9.95], [4.004, 4.395, 13.309], [7.036, 10.009, 12.01], [7.854, 5.862, 6.384], [1.434, 7.113, 6.367], [10.434, 9.623, 12.409], [2.832, 8.308, 10.113], [1.994, 0.681, 6.102], [9.397, 4.352, 7.755], [0.127, 8.236, 13.208], [10.357, 0.694, 12.034], [2.846, 4.236, 10.676], [9.327, 7.24, 13.121], [5.424, 4.451, 12.586], [5.011, 2.874, 6.467], [5.503, 6.865, 6.166], [4.252, 7.87, 6.174], [8.685, 8.585, 10.473], [1.499, 7.487, 12.515], [0.957, 1.102, 10.89], [9.069, 6.907, 8.48], [4.816, 9.271, 5.458], [0.496, 7.516, 10.209], [2.552, 5.822, 10.743], [6.779, 3.855, 12.008], [2.5, 8.381, 8.523], [2.096, 2.129, 6.858], [8.59, 2.023, 6.659], [1.892, 7.252, 10.94], [5.71, 4.23, 5.886], [5.738, 3.947, 9.15], [8.277, 6.341, 12.245], [5.713, 0.022, 14.34], [7.369, 1.004, 11.445], [5.864, 1.389, 17.252], [1.685, 7.072, 7.987], [0.053, 6.23, 6.249], [9.991, 10.393, 6.376], [1.025, 9.971, 6.601], [6.9, 2.27, 12.344], [6.66, 10.376, 8.837], [6.28, 5.552, 6.673], [3.852, 8.416, 7.641], [5.303, 1.534, 5.585], [3.381, 3.003, 6.433], [5.571, 2.79, 8.011], [1.128, 8.597, 5.772], [8.16, 8.461, 17.84], [5.718, 0.02, 6.032], [2.946, 6.941, 5.682], [1.124, 2.337, 20.854], [5.878, 1.384, 21.672], [6.043, 9.4, 24.004], [3.587, 8.635, 14.115], [9.654, 5.664, 20.074], [6.04, 4.153, 24.005], [1.019, 5.608, 15.006], [7.793, 3.827, 25.816], [7.793, 9.078, 25.817], [4.291, 5.267, 24.299], [0.882, 7.885, 21.879], [2.899, 0.668, 19.706], [9.732, 1.458, 21.635], [9.542, 9.401, 24.0], [0.799, 1.385, 25.764], [7.791, 10.516, 24.29], [7.778, 4.546, 20.364], [2.5, 6.76, 21.641], [4.479, 4.235, 20.618], [9.545, 1.426, 23.809], [4.293, 1.385, 25.763], [2.539, 4.154, 24.006], [4.03, 2.529, 21.529], [0.589, 3.576, 18.422], [4.293, 10.515, 24.291], [7.76, 3.232, 18.662], [0.79, 3.825, 25.824], [9.63, 0.613, 19.836], [6.404, 3.217, 21.086], [6.042, 6.677, 23.814], [2.541, 7.931, 25.395], [4.17, 7.84, 21.53], [2.541, 2.678, 25.391], [0.652, 4.219, 20.357], [9.542, 2.68, 25.392], [4.214, 9.795, 16.695], [2.293, 7.065, 14.704], [0.787, 9.078, 25.818], [0.792, 5.265, 24.298], [9.66, 6.987, 21.711], [3.556, 5.825, 13.822], [2.544, 1.431, 23.803], [7.82, 0.56, 21.961], [0.51, 4.582, 16.529], [4.288, 3.825, 25.819], [5.917, 6.984, 21.776], [4.444, 0.376, 18.44], [9.545, 4.15, 24.005], [7.785, 1.388, 25.761], [7.548, 8.107, 21.406], [0.798, 6.637, 25.767], [0.791, 10.517, 24.29], [2.831, 7.252, 16.677], [2.546, 6.681, 23.811], [2.54, 9.405, 24.009], [9.541, 6.677, 23.814], [7.794, 6.637, 25.769], [9.3, 3.323, 21.078], [2.613, 1.067, 21.655], [6.04, 1.427, 23.805], [4.293, 9.074, 25.817], [6.043, 7.929, 25.396], [0.688, 5.388, 22.145], [7.858, 5.577, 22.146], [9.542, 7.933, 25.393], [2.581, 4.92, 20.398], [-0.222, 6.324, 17.37], [6.04, 2.68, 25.389], [7.794, 5.267, 24.296], [4.292, 6.634, 25.773], [0.802, 0.27, 22.222], [4.315, 5.422, 22.261], [8.105, 1.244, 15.0], [3.079, 1.014, 14.744], [1.247, 2.828, 15.314], [6.387, 4.044, 16.272], [10.316, 0.98, 16.578], [9.663, 1.838, 15.175], [7.938, 9.716, 19.888], [2.717, 8.224, 18.196], [0.709, 8.358, 14.679], [4.859, 3.571, 18.68], [7.714, 5.877, 18.58], [2.91, 2.773, 15.853], [9.604, 8.089, 19.872], [6.97, 7.309, 11.903], [4.182, 10.111, 14.905], [7.878, 4.842, 12.727], [5.935, 0.464, 19.846], [-0.05, 1.497, 13.466], [4.33, 0.135, 22.219], [5.937, 5.654, 20.29], [6.283, 3.093, 17.662], [0.913, 1.239, 18.586], [1.578, 9.532, 17.983], [2.104, 7.242, 19.51], [2.667, 4.29, 16.754], [3.084, 1.684, 17.321], [9.414, 3.552, 15.777], [9.02, 7.042, 18.445], [4.24, 8.859, 18.916]]}, "run_times": ["melt and quench of 2 cells with the learned potential PET-MAD, 64 runs (173 atoms): 2,677 to 6,083 s each on 4 vCPUs (AMD EPYC, Intel Xeon).", "r²SCAN relaxation in VASP, 128 runs (173 atoms): 1,698 to 10,120 s each on 16 vCPUs (AMD EPYC, Intel Xeon).", "HSE06 single point in VASP, 4 runs (173 atoms): 1,449 to 2,208 s each on 16 vCPUs (AMD EPYC, Intel Xeon)."]}